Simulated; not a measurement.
{"formula": "La4Pd3Te8", "space_group": "P-4m2", "property": "orbital make-up of the electronic states", "method": {"name": "r²SCAN+rVV10, with Löwdin's projections of the states", "program": "our DFT code", "known_error": "In our tests on 61 crystals, our DFT code and VASP agreed within 0.05 eV on a centre and 1 point on a share nine times in ten, but another choice of orbitals often changes a share by 10 to 60% of itself, and typically moves a centre by 0.1 eV, or by 0.3 for an early metal's d and 0.7 for a metal's p."}, "notes": ["Our DFT code projects the states on free atoms' orbitals, made orthogonal by Löwdin's method, and our own script averages over energy, so counts and shares are approximate.", "A shell's centre is the mean energy of the middle 80% of its filled states, over all its element's atoms, and its marks are the means around their 10% and 90% points. Its count includes its share of the bonds, so a formally empty shell has one too.", "Energies are from the Fermi level, and states are counted down to −12 eV, or −17 for La 5d, Te 5s and Te 5p. A shell may have gaps between its marks, so its centre is a mean and needn't be a level. Weight in a distant band can pull a mark far out, and the centre too.", "Densities of states are of both spins, and are converged to about 5%, except beside narrow peaks and in dips. Those at the Fermi level are averaged over about 0.1 eV, so beside a steep edge they take in its tail.", "The rest of the states lies in shells that aren't named, such as most elements' outer s, or in no orbital, as between the atoms. Most metals' empty p shells aren't projected on, so their neighbours' counts and shares take in part of that weight.", "The d shell of La is wide enough to take in part of the neighbours' states, so its weight in the filled states and at the Fermi level can be too high.", "The f shell of La is empty in the free atom, so its count is mixed in from other states, and its weight in the filled states and at the Fermi level depends much on the projection.", "These states are calculated without spin–orbit coupling, which would split Te 5p."], "structure": {"cell": {"a": 4.565, "c": 19.488}, "sites": [["La", "2g", 0, 0.5, 0.1245], ["La", "2g", 0, 0.5, 0.6165], ["Pd", "1a", 0, 0, 0], ["Pd", "1b", 0.5, 0.5, 0], ["Pd", "1c", 0.5, 0.5, 0.5], ["Te", "2e", 0, 0, 0.2539], ["Te", "2f", 0.5, 0.5, 0.254], ["Te", "2g", 0, 0.5, 0.4259], ["Te", "2g", 0, 0.5, 0.9184]], "relaxed_in": "r²SCAN+rVV10", "starting_structure": "a calculated one from the Alexandria database"}, "values": {"filled_shells": {"La 5d": {"electrons_per_atom": 2.0, "centre_eV": null, "lower_mark_eV": null, "upper_mark_eV": -1.0}, "La 4f": {"electrons_per_atom": 0.2, "centre_eV": -1.86, "lower_mark_eV": -4.5, "upper_mark_eV": -0.4}, "Pd 4d": {"electrons_per_atom": 9.4, "centre_eV": -2.97, "lower_mark_eV": -4.7, "upper_mark_eV": -1.2}, "Te 5s": {"electrons_per_atom": 1.7, "centre_eV": -11.79, "lower_mark_eV": -12.7, "upper_mark_eV": -8.4}, "Te 5p": {"electrons_per_atom": 4.3, "centre_eV": -3.49, "lower_mark_eV": -5.4, "upper_mark_eV": -1.1}}, "states_at_the_fermi_level_per_eV_per_atom": 0.14, "mean_states_per_eV_per_atom_in_ranges_from_the_fermi_level": {"−1.5 to 0 eV": 0.53, "−0.3 to 0 eV": 0.16, "0 to 0.3 eV": 0.16, "0 to 1.5 eV": 0.43}, "shares_at_the_fermi_level_percent": {"Te 5p": 68, "La 5d": 13, "La 4f": 8, "Pd 4d": 4, "Te 5s": 3, "the rest": 4}, "states_at_the_fermi_level_per_eV_per_atom_of_its_element": {"La 5d": 0.069, "La 4f": 0.04, "Pd 4d": 0.032, "Te 5s": 0.008, "Te 5p": 0.18}}, "ground_state": {"method": "r²SCAN+rVV10", "program": "our DFT code", "energy_above_hull_meV_per_atom": 63, "magnetic_order": "none"}, "notes_on_the_results": {"notes": ["Part of La 5d lies far down, among the s bands, which pull its lower mark down to −9.5 eV, and can pull its centre too, which comes out at −3.44 eV, so neither is given as a value.", "Within 1.5 eV of the Fermi level the density of states, per eV and atom and averaged over about 0.1 eV, is highest (1.39) at +1.45 eV. Within 1.5 eV of the Fermi level it is lowest (0.14) at the Fermi level."]}, "run_times": {"this_property": ["Our DFT code, r²SCAN+rVV10 single point with density of states (15 atoms, 192 k-points, 900-point k-mesh for the density of states): 2.2 min on 16 vCPUs (Intel Xeon)."]}}